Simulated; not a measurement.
{"formula": "MnP2O6", "space_group": "C2/c", "property": "infrared spectrum", "method": {"name": "r²SCAN+U (U = 1.7 eV on Mn), from the harmonic vibrations at Γ and the Born charges, with those charges from Berry phases, and with the electronic permittivity in HSE06", "program": "dft", "known_error": "In our tests of r²SCAN on 200 measured infrared and Raman lines of 41 crystals, half of the frequencies were within 1.6% and nine in ten within 7%, soft ones worst, but no intensity was compared with a measurement; none of those tests was on a magnet."}, "notes": ["In our tests HSE06's electronic permittivity was 5% below the measured one in MnO, and 7 to 25% below PBEsol+U's in four oxides.", "By symmetry, the optical modes are 25Ag + 26Bg, seen in Raman spectra alone; and 27Au + 27Bu, seen in infrared spectra alone.", "The magnetic order has less symmetry than the atoms, and the modes are averaged over its domains, so any splitting that it causes is left out.", "The lines are at their harmonic, transverse frequencies. Stability away from Γ wasn't calculated. Intensities are areas, averaged over directions and for a mole of the formula as it's written. A relative one has the largest as 100, and is null where symmetry forbids the line. Brackets give the direction of the field that is absorbed. Only the main shares of the kinetic energy are given. A line with no motion named may still stretch bonds.", "The remaining notes are on the crystal's structure and ground state.", "In our tests on oxides of divalent Mn or Ni, the gap in r²SCAN with a U was mostly too narrow, by up to 1.8 eV.", "r²SCAN+U can choose the wrong magnetic order, or give one to a crystal that really has none."], "caution": "Some of these results are doubtful; see the notes after them.", "structure": {"cell": {"a": 12.113, "b": 8.47, "c": 10.245, "beta": 119.44}, "sites": [["Mn", "4c", 0.25, 0.25, 0], ["Mn", "4e", 0, 0.5442, 0.25], ["P", "8f", 0.0091, 0.2335, 0.4782], ["P", "8f", 0.1938, 0.0069, 0.6943], ["O", "8f", 0.0343, 0.372, 0.4104], ["O", "8f", 0.0455, 0.257, 0.9189], ["O", "8f", 0.0792, 0.1128, 0.1525], ["O", "8f", 0.1378, 0.1354, 0.563], ["O", "8f", 0.2045, 0.423, 0.8229], ["O", "8f", 0.2282, 0.0775, 0.8406]], "relaxed_in": "r²SCAN+U (U = 1.7 eV on Mn)", "starting_structure": "a measured one from the Crystallography Open Database"}, "values": {"infrared_active_lines": 54, "strongest_line_cm-1": 994, "its_intensity_km_per_mol": 1286, "total_intensity_km_per_mol": 6501, "highest_polar_longitudinal_frequency_cm-1": 1360, "lines": [{"frequency_cm-1": 52, "symmetry": "Ag", "relative_intensity": null, "raman_active": true, "kinetic_energy": "O 94%", "motion": "bends P₄O₁₂ groups"}, {"frequency_cm-1": 62, "symmetry": "Bg", "relative_intensity": null, "raman_active": true, "kinetic_energy": "O 89%", "motion": "bends P₄O₁₂ groups"}, {"frequency_cm-1": 76, "symmetry": "Bu (⊥ b)", "relative_intensity": 0, "raman_active": false, "kinetic_energy": "O 68%, P 28%"}, {"frequency_cm-1": 79, "symmetry": "Au (∥ b)", "relative_intensity": 0, "raman_active": false, "kinetic_energy": "O 45%, P 28%, Mn 27%", "motion": "shifts P₄O₁₂ groups"}, {"frequency_cm-1": 80, "symmetry": "Ag", "relative_intensity": null, "raman_active": true, "kinetic_energy": "O 72%, P 26%", "motion": "turns P₄O₁₂ groups"}, {"frequency_cm-1": 94, "symmetry": "Bg", "relative_intensity": null, "raman_active": true, "kinetic_energy": "O 67%, P 26%", "motion": "turns P₄O₁₂ groups"}, {"frequency_cm-1": 112, "symmetry": "Au (∥ b)", "relative_intensity": 0, "raman_active": false, "kinetic_energy": "O 57%, P 32%", "motion": "shifts P₄O₁₂ groups"}, {"frequency_cm-1": 114, "symmetry": "Bg", "relative_intensity": null, "raman_active": true, "kinetic_energy": "O 68%, P 18%", "motion": "turns P₄O₁₂ groups"}, {"frequency_cm-1": 117, "symmetry": "Au (∥ b)", "relative_intensity": 0, "raman_active": false, "kinetic_energy": "O 62%, Mn 26%", "motion": "bends P₄O₁₂ groups"}, {"frequency_cm-1": 120, "symmetry": "Bu (⊥ b)", "relative_intensity": 0, "raman_active": false, "kinetic_energy": "Mn 49%, O 38%"}, {"frequency_cm-1": 136, "symmetry": "Ag", "relative_intensity": null, "raman_active": true, "kinetic_energy": "O 49%, Mn 31%, P 20%", "motion": "turns P₄O₁₂ groups"}, {"frequency_cm-1": 136, "symmetry": "Bu (⊥ b)", "relative_intensity": 3, "raman_active": false, "kinetic_energy": "O 64%, Mn 30%", "motion": "bends P₄O₁₂ groups"}, {"frequency_cm-1": 141, "symmetry": "Bg", "relative_intensity": null, "raman_active": true, "kinetic_energy": "Mn 43%, O 38%, P 18%"}, {"frequency_cm-1": 144, "symmetry": "Bu (⊥ b)", "relative_intensity": 0, "raman_active": false, "kinetic_energy": "Mn 57%, O 36%"}, {"frequency_cm-1": 153, "symmetry": "Au (∥ b)", "relative_intensity": 0, "raman_active": false, "kinetic_energy": "Mn 47%, O 46%"}, {"frequency_cm-1": 157, "symmetry": "Bg", "relative_intensity": null, "raman_active": true, "kinetic_energy": "O 58%, Mn 33%", "motion": "bends P₄O₁₂ groups"}, {"frequency_cm-1": 162, "symmetry": "Ag", "relative_intensity": null, "raman_active": true, "kinetic_energy": "O 60%, P 21%, Mn 19%"}, {"frequency_cm-1": 173, "symmetry": "Au (∥ b)", "relative_intensity": 0, "raman_active": false, "kinetic_energy": "O 58%, Mn 31%"}, {"frequency_cm-1": 177, "symmetry": "Bu (⊥ b)", "relative_intensity": 0, "raman_active": false, "kinetic_energy": "O 52%, Mn 42%"}, {"frequency_cm-1": 177, "symmetry": "Bg", "relative_intensity": null, "raman_active": true, "kinetic_energy": "O 65%, Mn 19%, P 16%", "motion": "bends P₄O₁₂ groups"}, {"frequency_cm-1": 183, "symmetry": "Au (∥ b)", "relative_intensity": 3, "raman_active": false, "kinetic_energy": "O 64%, Mn 31%", "motion": "bends P₄O₁₂ groups"}, {"frequency_cm-1": 192, "symmetry": "Ag", "relative_intensity": null, "raman_active": true, "kinetic_energy": "O 58%, Mn 28%"}, {"frequency_cm-1": 193, "symmetry": "Bu (⊥ b)", "relative_intensity": 5, "raman_active": false, "kinetic_energy": "Mn 53%, O 39%"}, {"frequency_cm-1": 195, "symmetry": "Bg", "relative_intensity": null, "raman_active": true, "kinetic_energy": "O 59%, Mn 31%"}, {"frequency_cm-1": 198, "symmetry": "Ag", "relative_intensity": null, "raman_active": true, "kinetic_energy": "O 80%, P 15%", "motion": "bends P₄O₁₂ groups"}, {"frequency_cm-1": 204, "symmetry": "Bu (⊥ b)", "relative_intensity": 4, "raman_active": false, "kinetic_energy": "Mn 71%, O 26%"}, {"frequency_cm-1": 211, "symmetry": "Ag", "relative_intensity": null, "raman_active": true, "kinetic_energy": "O 79%, P 21%", "motion": "bends P₄O₁₂ groups"}, {"frequency_cm-1": 214, "symmetry": "Au (∥ b)", "relative_intensity": 1, "raman_active": false, "kinetic_energy": "Mn 77%, O 21%"}, {"frequency_cm-1": 223, "symmetry": "Bu (⊥ b)", "relative_intensity": 9, "raman_active": false, "kinetic_energy": "Mn 70%, O 27%"}, {"frequency_cm-1": 229, "symmetry": "Bg", "relative_intensity": null, "raman_active": true, "kinetic_energy": "O 59%, Mn 31%"}, {"frequency_cm-1": 234, "symmetry": "Au (∥ b)", "relative_intensity": 6, "raman_active": false, "kinetic_energy": "O 59%, Mn 37%"}, {"frequency_cm-1": 243, "symmetry": "Bu (⊥ b)", "relative_intensity": 7, "raman_active": false, "kinetic_energy": "O 70%, Mn 25%", "motion": "bends P₄O₁₂ groups"}, {"frequency_cm-1": 249, "symmetry": "Au (∥ b)", "relative_intensity": 0, "raman_active": false, "kinetic_energy": "Mn 48%, O 45%"}, {"frequency_cm-1": 265, "symmetry": "Ag", "relative_intensity": null, "raman_active": true, "kinetic_energy": "O 74%, P 19%", "motion": "bends P₄O₁₂ groups"}, {"frequency_cm-1": 267, "symmetry": "Bg", "relative_intensity": null, "raman_active": true, "kinetic_energy": "O 75%, P 19%", "motion": "bends P₄O₁₂ groups"}, {"frequency_cm-1": 278, "symmetry": "Bu (⊥ b)", "relative_intensity": 0, "raman_active": false, "kinetic_energy": "O 82%", "motion": "bends P₄O₁₂ groups"}, {"frequency_cm-1": 285, "symmetry": "Au (∥ b)", "relative_intensity": 6, "raman_active": false, "kinetic_energy": "O 85%", "motion": "bends P₄O₁₂ groups"}, {"frequency_cm-1": 306, "symmetry": "Bg", "relative_intensity": null, "raman_active": true, "kinetic_energy": "O 87%", "motion": "bends P₄O₁₂ groups"}, {"frequency_cm-1": 312, "symmetry": "Bu (⊥ b)", "relative_intensity": 1, "raman_active": false, "kinetic_energy": "O 92%", "motion": "bends P₄O₁₂ groups"}, {"frequency_cm-1": 317, "symmetry": "Au (∥ b)", "relative_intensity": 0, "raman_active": false, "kinetic_energy": "O 88%", "motion": "bends P₄O₁₂ groups"}, {"frequency_cm-1": 320, "symmetry": "Ag", "relative_intensity": null, "raman_active": true, "kinetic_energy": "O 92%", "motion": "bends P₄O₁₂ groups"}, {"frequency_cm-1": 321, "symmetry": "Au (∥ b)", "relative_intensity": 0, "raman_active": false, "kinetic_energy": "O 92%", "motion": "bends P₄O₁₂ groups"}, {"frequency_cm-1": 325, "symmetry": "Bu (⊥ b)", "relative_intensity": 1, "raman_active": false, "kinetic_energy": "O 91%", "motion": "bends P₄O₁₂ groups"}, {"frequency_cm-1": 330, "symmetry": "Ag", "relative_intensity": null, "raman_active": true, "kinetic_energy": "O 91%", "motion": "bends P₄O₁₂ groups"}, {"frequency_cm-1": 333, "symmetry": "Bg", "relative_intensity": null, "raman_active": true, "kinetic_energy": "O 83%", "motion": "bends P₄O₁₂ groups"}, {"frequency_cm-1": 358, "symmetry": "Bu (⊥ b)", "relative_intensity": 0, "raman_active": false, "kinetic_energy": "O 84%", "motion": "bends P₄O₁₂ groups"}, {"frequency_cm-1": 360, "symmetry": "Au (∥ b)", "relative_intensity": 0, "raman_active": false, "kinetic_energy": "O 86%", "motion": "bends P₄O₁₂ groups"}, {"frequency_cm-1": 372, "symmetry": "Ag", "relative_intensity": null, "raman_active": true, "kinetic_energy": "O 81%, P 19%", "motion": "bends P₄O₁₂ groups"}, {"frequency_cm-1": 376, "symmetry": "Bg", "relative_intensity": null, "raman_active": true, "kinetic_energy": "O 79%, P 19%", "motion": "bends P₄O₁₂ groups"}, {"frequency_cm-1": 385, "symmetry": "Bu (⊥ b)", "relative_intensity": 1, "raman_active": false, "kinetic_energy": "O 84%", "motion": "bends P₄O₁₂ groups"}, {"frequency_cm-1": 392, "symmetry": "Au (∥ b)", "relative_intensity": 0, "raman_active": false, "kinetic_energy": "O 90%", "motion": "bends P₄O₁₂ groups"}, {"frequency_cm-1": 393, "symmetry": "Ag", "relative_intensity": null, "raman_active": true, "kinetic_energy": "O 72%, P 25%", "motion": "bends P₄O₁₂ groups"}, {"frequency_cm-1": 399, "symmetry": "Bg", "relative_intensity": null, "raman_active": true, "kinetic_energy": "O 74%, P 25%", "motion": "bends P₄O₁₂ groups"}, {"frequency_cm-1": 424, "symmetry": "Bg", "relative_intensity": null, "raman_active": true, "kinetic_energy": "O 92%", "motion": "bends P₄O₁₂ groups"}, {"frequency_cm-1": 434, "symmetry": "Ag", "relative_intensity": null, "raman_active": true, "kinetic_energy": "O 95%", "motion": "bends P₄O₁₂ groups"}, {"frequency_cm-1": 443, "symmetry": "Bg", "relative_intensity": null, "raman_active": true, "kinetic_energy": "O 54%, P 46%", "motion": "bends P₄O₁₂ groups"}, {"frequency_cm-1": 445, "symmetry": "Ag", "relative_intensity": null, "raman_active": true, "kinetic_energy": "O 54%, P 46%", "motion": "bends P₄O₁₂ groups"}, {"frequency_cm-1": 452, "symmetry": "Bu (⊥ b)", "relative_intensity": 0, "raman_active": false, "kinetic_energy": "O 56%, P 39%", "motion": "bends P₄O₁₂ groups"}, {"frequency_cm-1": 453, "symmetry": "Au (∥ b)", "relative_intensity": 2, "raman_active": false, "kinetic_energy": "O 57%, P 41%", "motion": "bends P₄O₁₂ groups"}, {"frequency_cm-1": 488, "symmetry": "Bu (⊥ b)", "relative_intensity": 27, "raman_active": false, "kinetic_energy": "O 71%, P 28%", "motion": "bends P₄O₁₂ groups"}, {"frequency_cm-1": 494, "symmetry": "Ag", "relative_intensity": null, "raman_active": true, "kinetic_energy": "O 69%, P 30%", "motion": "bends P₄O₁₂ groups"}, {"frequency_cm-1": 497, "symmetry": "Au (∥ b)", "relative_intensity": 28, "raman_active": false, "kinetic_energy": "O 61%, P 37%", "motion": "bends P₄O₁₂ groups"}, {"frequency_cm-1": 509, "symmetry": "Bu (⊥ b)", "relative_intensity": 0, "raman_active": false, "kinetic_energy": "O 74%, P 25%", "motion": "bends P₄O₁₂ groups"}, {"frequency_cm-1": 514, "symmetry": "Au (∥ b)", "relative_intensity": 0, "raman_active": false, "kinetic_energy": "O 94%", "motion": "bends P₄O₁₂ groups"}, {"frequency_cm-1": 524, "symmetry": "Bg", "relative_intensity": null, "raman_active": true, "kinetic_energy": "O 73%, P 25%", "motion": "bends P₄O₁₂ groups"}, {"frequency_cm-1": 532, "symmetry": "Bu (⊥ b)", "relative_intensity": 11, "raman_active": false, "kinetic_energy": "O 76%, P 23%", "motion": "bends P₄O₁₂ groups"}, {"frequency_cm-1": 553, "symmetry": "Au (∥ b)", "relative_intensity": 3, "raman_active": false, "kinetic_energy": "O 68%, P 29%", "motion": "bends P₄O₁₂ groups"}, {"frequency_cm-1": 557, "symmetry": "Ag", "relative_intensity": null, "raman_active": true, "kinetic_energy": "O 79%, P 21%", "motion": "bends P₄O₁₂ groups"}, {"frequency_cm-1": 561, "symmetry": "Bg", "relative_intensity": null, "raman_active": true, "kinetic_energy": "O 82%, P 17%", "motion": "bends P₄O₁₂ groups"}, {"frequency_cm-1": 567, "symmetry": "Au (∥ b)", "relative_intensity": 2, "raman_active": false, "kinetic_energy": "O 66%, P 33%", "motion": "bends P₄O₁₂ groups"}, {"frequency_cm-1": 575, "symmetry": "Bu (⊥ b)", "relative_intensity": 0, "raman_active": false, "kinetic_energy": "O 68%, P 30%", "motion": "bends P₄O₁₂ groups"}, {"frequency_cm-1": 585, "symmetry": "Bg", "relative_intensity": null, "raman_active": true, "kinetic_energy": "O 84%, P 16%", "motion": "bends P₄O₁₂ groups"}, {"frequency_cm-1": 593, "symmetry": "Ag", "relative_intensity": null, "raman_active": true, "kinetic_energy": "O 83%, P 16%", "motion": "bends P₄O₁₂ groups"}, {"frequency_cm-1": 651, "symmetry": "Bg", "relative_intensity": null, "raman_active": true, "kinetic_energy": "O 51%, P 48%", "motion": "stretches P–O symmetrically"}, {"frequency_cm-1": 667, "symmetry": "Ag", "relative_intensity": null, "raman_active": true, "kinetic_energy": "O 53%, P 47%", "motion": "stretches P–O symmetrically"}, {"frequency_cm-1": 699, "symmetry": "Bu (⊥ b)", "relative_intensity": 8, "raman_active": false, "kinetic_energy": "P 63%, O 36%", "motion": "stretches P–O"}, {"frequency_cm-1": 700, "symmetry": "Au (∥ b)", "relative_intensity": 0, "raman_active": false, "kinetic_energy": "P 64%, O 36%", "motion": "stretches P–O"}, {"frequency_cm-1": 724, "symmetry": "Bu (⊥ b)", "relative_intensity": 8, "raman_active": false, "kinetic_energy": "P 52%, O 48%", "motion": "stretches P–O"}, {"frequency_cm-1": 727, "symmetry": "Au (∥ b)", "relative_intensity": 3, "raman_active": false, "kinetic_energy": "O 51%, P 48%", "motion": "stretches P–O"}, {"frequency_cm-1": 776, "symmetry": "Ag", "relative_intensity": null, "raman_active": true, "kinetic_energy": "P 73%, O 27%", "motion": "stretches P–O"}, {"frequency_cm-1": 800, "symmetry": "Bg", "relative_intensity": null, "raman_active": true, "kinetic_energy": "P 73%, O 27%", "motion": "stretches P–O"}, {"frequency_cm-1": 907, "symmetry": "Bg", "relative_intensity": null, "raman_active": true, "kinetic_energy": "O 88%", "motion": "stretches P–O antisymmetrically"}, {"frequency_cm-1": 907, "symmetry": "Ag", "relative_intensity": null, "raman_active": true, "kinetic_energy": "O 87%", "motion": "stretches P–O antisymmetrically"}, {"frequency_cm-1": 994, "symmetry": "Bu (⊥ b)", "relative_intensity": 100, "raman_active": false, "kinetic_energy": "O 78%, P 22%", "motion": "stretches P–O"}, {"frequency_cm-1": 1010, "symmetry": "Au (∥ b)", "relative_intensity": 1, "raman_active": false, "kinetic_energy": "O 74%, P 26%", "motion": "stretches P–O"}, {"frequency_cm-1": 1012, "symmetry": "Bu (⊥ b)", "relative_intensity": 10, "raman_active": false, "kinetic_energy": "O 77%, P 23%", "motion": "stretches P–O"}, {"frequency_cm-1": 1020, "symmetry": "Au (∥ b)", "relative_intensity": 88, "raman_active": false, "kinetic_energy": "O 78%, P 22%", "motion": "stretches P–O"}, {"frequency_cm-1": 1040, "symmetry": "Ag", "relative_intensity": null, "raman_active": true, "kinetic_energy": "O 69%, P 31%", "motion": "stretches P–O"}, {"frequency_cm-1": 1047, "symmetry": "Bg", "relative_intensity": null, "raman_active": true, "kinetic_energy": "O 73%, P 27%", "motion": "stretches P–O"}, {"frequency_cm-1": 1061, "symmetry": "Ag", "relative_intensity": null, "raman_active": true, "kinetic_energy": "O 97%", "motion": "stretches P–O"}, {"frequency_cm-1": 1070, "symmetry": "Bg", "relative_intensity": null, "raman_active": true, "kinetic_energy": "O 91%", "motion": "stretches P–O"}, {"frequency_cm-1": 1088, "symmetry": "Bu (⊥ b)", "relative_intensity": 32, "raman_active": false, "kinetic_energy": "O 77%, P 23%", "motion": "stretches P–O"}, {"frequency_cm-1": 1102, "symmetry": "Au (∥ b)", "relative_intensity": 0, "raman_active": false, "kinetic_energy": "O 78%, P 22%", "motion": "stretches P–O"}, {"frequency_cm-1": 1103, "symmetry": "Bu (⊥ b)", "relative_intensity": 3, "raman_active": false, "kinetic_energy": "O 77%, P 23%", "motion": "stretches P–O"}, {"frequency_cm-1": 1104, "symmetry": "Au (∥ b)", "relative_intensity": 0, "raman_active": false, "kinetic_energy": "O 77%, P 23%", "motion": "stretches P–O"}, {"frequency_cm-1": 1130, "symmetry": "Bg", "relative_intensity": null, "raman_active": true, "kinetic_energy": "O 68%, P 32%", "motion": "stretches P–O"}, {"frequency_cm-1": 1149, "symmetry": "Ag", "relative_intensity": null, "raman_active": true, "kinetic_energy": "O 66%, P 34%", "motion": "stretches P–O"}, {"frequency_cm-1": 1265, "symmetry": "Ag", "relative_intensity": null, "raman_active": true, "kinetic_energy": "O 60%, P 40%", "motion": "stretches P–O"}, {"frequency_cm-1": 1266, "symmetry": "Bu (⊥ b)", "relative_intensity": 6, "raman_active": false, "kinetic_energy": "O 60%, P 40%", "motion": "stretches P–O antisymmetrically"}, {"frequency_cm-1": 1268, "symmetry": "Bg", "relative_intensity": null, "raman_active": true, "kinetic_energy": "O 59%, P 41%", "motion": "stretches P–O antisymmetrically"}, {"frequency_cm-1": 1271, "symmetry": "Au (∥ b)", "relative_intensity": 7, "raman_active": false, "kinetic_energy": "O 58%, P 42%", "motion": "stretches P–O antisymmetrically"}, {"frequency_cm-1": 1277, "symmetry": "Bu (⊥ b)", "relative_intensity": 80, "raman_active": false, "kinetic_energy": "O 58%, P 42%", "motion": "stretches P–O antisymmetrically"}, {"frequency_cm-1": 1293, "symmetry": "Ag", "relative_intensity": null, "raman_active": true, "kinetic_energy": "O 59%, P 41%", "motion": "stretches P–O antisymmetrically"}, {"frequency_cm-1": 1312, "symmetry": "Au (∥ b)", "relative_intensity": 28, "raman_active": false, "kinetic_energy": "O 60%, P 40%", "motion": "stretches P–O antisymmetrically"}, {"frequency_cm-1": 1322, "symmetry": "Bg", "relative_intensity": null, "raman_active": true, "kinetic_energy": "O 58%, P 42%", "motion": "stretches P–O antisymmetrically"}]}, "ground_state": {"method": "r²SCAN+U", "program": "dft", "energy_above_hull_meV_per_atom": 0, "magnetic_order": "ferrimagnetic", "kind_of_order_is_decided_in_this_method": false}, "notes_on_the_results": {"notes": ["The second strongest line, at 1020 cm⁻¹, is 88% as strong as the strongest, so a small error could make them change places.", "The Born charges, as means over directions and each element's atoms, are 2.55 for Mn, 3.61 for P and −1.63 for O.", "The remaining notes are on the crystal's structure and ground state.", "The magnetic order is undecided, since the lowest states are too close to rank with confidence.", "The gap depends on the order: in r²SCAN+U and on the same k-points, another state, with opposed spins and no net moment, has a gap that is 0.14 eV wider."]}, "run_times": {"this_property": ["r²SCAN+U finite-difference Γ-point phonons with their ground state (36 atoms, 18 k-points, spin-polarised): 37 min on 16 vCPUs (AMD EPYC).", "r²SCAN+U single point with Berry-phase polarisation, 109 runs (36 atoms, 3×3×3 k-mesh, spin-polarised): 88 s to 3.1 min each on 16 vCPUs (AMD EPYC), summing to 3.9 h.", "HSE06 single point (36 atoms, 9 k-points, spin-polarised): 34 s on 16 vCPUs (AMD EPYC).", "HSE06 DFPT permittivity and Born charges with their ground state (36 atoms, 9 k-points, spin-polarised): 14 min on 32 vCPUs (AMD EPYC).", "Together these used 80 vCPU-hours."]}}